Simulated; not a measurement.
{"formula": "Y2Ir2In", "space_group": "Immm", "property": "Mössbauer parameters", "of": {"nucleus": "193Ir"}, "method": {"name": "r²SCAN", "program": "dft", "known_error": "These runs use's own PAW data, which differ from the ground state's."}, "notes": ["Spin–orbit coupling is left out, which can move the gradients at and beside Ir and In. In our tests it moved some heavy elements' by next to nothing, and Bi's in Bi₂Se₃ by over half.", "Where the asymmetry is near 1, the signs and Vzz's axis say little."], "structure": {"cell": {"a": 4.376, "b": 5.892, "c": 8.336}, "sites": [["Y", "4i", 0, 0, 0.2948], ["Ir", "4g", 0, 0.2829, 0], ["In", "2b", 0, 0.5, 0.5]], "relaxed_in": "r²SCAN", "starting_structure": "a calculated one from the Open Quantum Materials Database"}, "values": {"sites": {"Ir": {"isomer_shift_mm_per_s": 1.25, "quadrupole_splitting_mm_per_s": -3.95, "Vzz_1e21_V_per_m2": -23.1, "asymmetry": 0.83, "Vzz_axis": "along b (towards a neighbouring Ir)"}}}, "ground_state": {"method": "r²SCAN", "program": "dft", "energy_above_hull_meV_per_atom": 0, "magnetic_order": "none"}, "notes_on_the_results": {"notes": ["The parameters are for atoms at rest. Velocities are for the γ ray of 73 keV. The splitting has the sign of eQVzz, for the ground level's tabulated quadrupole moment Q of +751 mb (Stone, IAEA, INDC(NDS)-0833, 2021).", "By Löwdin's projections in the DFT code, Ir's d orbitals hold 8.14 electrons, and dxy + dx²−y² − (dxz + dyz)/2 − dz² is +0.17, with z along the axis of Vzz. These counts move charge from anions to cations, so they compare only between sites with like neighbours, and to about 0.03 electron. A positive imbalance makes Vzz more positive, but uneven p orbitals, which aren't counted, often outweigh it.", "The isomer shift is against Ir metal, from the density at the nucleus by a straight line that is fitted to the measured shifts of 7 sites. So few sites make the known error itself unsure, and five of them are complex ions, which we calculated in salts of our own choice."]}, "run_times": {"this_property": ["r²SCAN single point with electric field gradients (5 atoms, 4,000 k-points): 51 s on 4 vCPUs (Intel Xeon).", "r²SCAN single point with electric field gradients on a coarser k-mesh as a check (5 atoms, 1,728 k-points): 32 s on 4 vCPUs (Intel Xeon).", "r²SCAN single point (5 atoms, 864 k-points): 19 s on 4 vCPUs (AMD EPYC).", "Together these used 6.8 vCPU-minutes."]}}